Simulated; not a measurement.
{"formula": "Pb3O4", "space_group": "Pbam", "property": "relaxed structure and formation energy", "method": {"name": "r²SCAN", "program": "dft", "known_error": "On oxides and halides in our tests, it missed measured formation enthalpies by 0.07 eV per atom and volumes by 1% on average. Its competing phases and elements may have used any of our builds. Put on one zero, their energies agreed within 0.13 meV per atom in nine of ten, but about one magnetic run in fifty ended in another state."}, "notes": ["A learned potential took the relaxation's first steps, and DFT finished it. No distortion of lower symmetry was looked for, except any that an order of spins or orbitals brings, so the crystal may be unstable against one.", "The values with spin–orbit coupling rest on a further run, with no atom moved. All the others leave it out. In our tests on four compounds of Pb, formation energies lay 0.12 eV per atom below measured enthalpies on average without the coupling, and 0.03 below with it.", "The hull is built from a list of measured and predicted phases of these elements, in the same method. Most of those were relaxed by a learned potential and then loosely by DFT, which in a few left the potential's cell as it was.", "Without spin–orbit coupling, which lowers free atoms of Tl, Pb, Bi and Po, the cohesive energy is too high.", "A label such as Pb1 counts that element's sites, in the structure's order.", "The formation energy is relative to fcc Pb and O₂ molecules.", "The relaxed crystal is itself among the listed phases, one from the Materials Project.", "The gap in r²SCAN is typically 20 to 30% too narrow, by our tests."], "structure": {"cell": {"a": 6.951, "b": 9.947, "c": 3.449}, "sites": [["Pb", "2a", 0, 0, 0], ["Pb", "4h", 0.0069, 0.3099, 0.5], ["O", "4g", 0.1494, 0.1907, 0], ["O", "4h", 0.1561, 0.9078, 0.5]], "relaxed_in": "r²SCAN", "before_relaxation": {"source": "a calculated one from the Materials Project", "space_group": "Pbam", "cell": {"a": 6.898, "b": 9.954, "c": 3.454}, "sites": [["Pb", "2a", 0, 0, 0], ["Pb", "4h", 0.0002, 0.3106, 0.5], ["O", "4g", 0.1485, 0.1918, 0], ["O", "4h", 0.1591, 0.9091, 0.5]]}}, "values": {"formation_energy_eV_per_atom": -1.131, "energy_above_hull_meV_per_atom": 35, "cohesive_energy_eV_per_atom": 3.96, "band_gap_eV": 1.35, "gap_is_direct": false, "least_direct_gap_eV": 1.91, "density_g_per_cm3": 9.55, "volume_Å3_per_atom": 17.03, "magnetic_order": "none", "formation_energy_with_spin_orbit_eV_per_atom": -1.019, "band_gap_with_spin_orbit_eV": 1.3, "least_direct_gap_with_spin_orbit_eV": 1.88, "dimensions_of_bonding": 3, "is_polar": false, "nearest_neighbours_Å": {"Pb–O": 2.16}, "neighbours": {"Pb1": "6 O (2 at 2.16 and 4 at 2.23 Å) [PbO₆ octahedron, angles 79 to 101°]", "Pb2": "4 O (2 at 2.32, 1 at 2.44 and 1 at 2.54 Å) [PbO₄, all to one side, with angles of 75, 79, 96 and 140°; 2 more O at 3.02 Å]", "O1": "3 Pb (1 at 2.16 and 2 at 2.32 Å)", "O2": "4 Pb (2 at 2.23, 1 at 2.44 and 1 at 2.54 Å)"}, "shortest_distances_of_other_pairs_Å": {"Pb–Pb": 3.45}, "lowest_mixture_of_other_formulas": [{"formula": "Pb2O3", "space_group": "P2_1/c", "share_of_atoms": 0.714, "formation_energy_eV_per_atom": -1.097, "structure_is_from": "the Materials Project"}, {"formula": "PbO", "space_group": "P4/nmm", "share_of_atoms": 0.286, "formation_energy_eV_per_atom": -1.248, "structure_is_from": "the Materials Project"}], "energy_above_that_mixture_meV_per_atom": 9}, "measured": ["Measured on Pb3O4 (red lead, P42/mbc): band gap 2.25 eV.", "Measured on Pb3O4 (red lead, P42/mbc): band gap 2.14 eV.", "Measured on Pb3O4 (tetragonal, P42/mbc): cohesive energy 3.3927 eV per atom (0 K).", "Measured on Pb3O4 (P42/mbc): density 9.1 g/cm³ (298 K).", "Measured on Pb3O4 (P42/mbc): formation enthalpy -718.6 kJ/mol (298 K, Kubaschewski thermochemical tables).", "Measured on Pb3O4 (P42/mbc): formation enthalpy -718.4 kJ/mol (298.15 K).", "Measured on Pb3O4 (P42/mbc): formation enthalpy -176 kcal/mol (298 K).", "Measured on Pb3O4 (P42/mbc): volume 18.20 Å³/atom (293 K, diffraction)."], "notes_on_the_results": {"notes": ["Through its 6 O, Pb1 shares edges with 6 Pb, and corners with 4 Pb (Pb–O–Pb 127°). Through its 4 O, Pb2 shares edges with 2 Pb, and corners with 6 Pb (Pb–O–Pb 95 to 127°).", "The crystal lies 35 meV per atom above another structure of this formula, a measured one (COD 9012124) in space group P4_2/mbc. That structure has a formation energy of −1.166 eV per atom and 18.8 Å³ per atom, and is listed with 28 atoms in its primitive cell. On its own mesh of k-points, that structure's gap is 1.5 eV in r²SCAN.", "No moments survive from a start with parallel spins.", "The band gap is indirect, from the zone-boundary point k = (0, 0, 0.5) to the zone-boundary point k = (0.5, 0, 0). The least direct gap lies at a point near k = (0.33, 0, 0). Here k is in the reciprocal axes of the conventional cell."]}, "run_times": {"relaxation_and_ground_state": ["r²SCAN single point, 3 runs (14 atoms): from 5 s (24 k-points) to 12 s (40 k-points, spin-polarised) on 4 vCPUs (AMD EPYC), summing to 26 s.", "r²SCAN relaxation (14 atoms, 40 k-points, 7 steps): 17 s on 4 vCPUs (AMD EPYC).", "r²SCAN single point with band energies (14 atoms, 40 k-points, bands at 79 k-points): 6 s on 16 vCPUs (AMD EPYC).", "r²SCAN single point with band energies, 2 runs (14 atoms, 40 k-points): 6 s (bands at 7 k-points) and 8 s (bands at 22 k-points) on 4 vCPUs (AMD EPYC).", "r²SCAN+SOC single point with band energies (14 atoms, 24 k-points, bands at 13 k-points): 11 s on 16 vCPUs (AMD EPYC).", "Together these used 8.3 vCPU-minutes."]}}